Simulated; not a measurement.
{"material": "amorphous SiO₂/largely crystalline HfO₂ with an oxide layer of 50% Mo and 50% Pr", "family": "dipole layers between amorphous silica and largely crystalline hafnia", "design": {"dopant": "Pr", "codopant": "Mo", "share": 50}, "added_cations_1e14_per_cm2": {"Mo": 3.63, "Pr": 3.63}, "method": "Learned potentials made this structure. NEP89 quenched the two films, and PET-MAD relaxed them, and then, with every mass set to 25 u, melted the middle of the stack at 5000 K, held it at 3200 K for 4.5 ps, cooled it to 1400 K in 9 ps and then to 100 K, and relaxed it. r²SCAN in our DFT code at 500 eV (PAW, Γ point, dipole correction) then relaxed it for up to 12 steps, towards 0.12 eV/Å. Atoms tagged 0 stayed where the potentials put them, and those tagged 2 moved as one body. The undoped stacks' and crystalline oxides' values were calculated beforehand in our DFT code, with the same PAW files. A threshold shift is the vacuum step of a blank, which is the same stack with a layer of HfO₂, less this stack's. The learned potential is poor for open 4f shells, so it melted La in place of Pr, and only the DFT relaxation tells the two apart. There Pr is trivalent, with its 4f electrons held in the core, so their levels are left out of the gap.", "check_against_measurements": "This method missed its check: for six elements, differences between mean shifts were 0.32 V off, where 0.25 was allowed and predicting no change gives 0.44. That supports a large change's direction, and not its size. The other quantities are unchecked. No measured shift was compared for Mo. No measured shift was compared for Pr.", "limits": "There is no silicon channel, gate metal or fixed charge, and the layer was put at the interface by hand. The potentials have no explicit long-range electrostatics. PET-MAD's energies favour large dipoles more than r²SCAN's do, so it probably exaggerates differences between layers. The slab's free faces can set its gap. The melt's height is fixed by an assumed volume for each oxide, which the added thickness mostly repeats.", "note": "This is one small glass. Its step scatters from glass to glass by 0.6 to 1.2 V, depending on the layer, so only the mean of many is a prediction. A state's shares are as our DFT code divides it among the atoms, and another division would give other shares.", "caution": "Some of these results are doubtful; see the notes after them.", "zero_of_the_shifts": "The blank only adds HfO₂ to HfO₂, which should shift nothing, yet its vacuum step lies 0.26 ± 0.05 V from that of the stack with no layer, for an unknown cause. So the zero of these shifts is unsure by about that much, and those from the blank were mostly more negative than the measured ones.", "threshold_shift_of_all_cells_V": {"mean": -0.447, "standard_error": 0.077, "cells": 127, "mean_from_the_stack_with_no_layer": -0.185}, "r2SCAN": {"vacuum_step_hafnia_less_silica_eV": 1.165, "slab_gap_eV": 2.341, "highest_filled_state_shares": {"O": 0.96, "Si": 0.0, "Hf": 0.04, "Pr": 0.0, "Mo": 0.0}, "lowest_empty_state_shares": {"O": 0.38, "Si": 0.0, "Hf": 0.03, "Pr": 0.01, "Mo": 0.57}, "threshold_shift_V": -2.994, "largest_force_left_eV_per_angstrom": 0.523, "dopants": {"Mo": {"effective_coordination_number": 4.22, "oxygen_bond_angstrom": 1.796, "share_of_its_oxygens_on_Si": 0.22, "share_of_its_oxygens_on_Hf": 0.44}, "Pr": {"effective_coordination_number": 4.6, "oxygen_bond_angstrom": 2.369, "share_of_its_oxygens_on_Si": 0.63, "share_of_its_oxygens_on_Hf": 0.11}}, "Si_O_Si_bridges": 42, "oxygens_on_one_Si": 12, "O_O_bonds": 0}, "structure_from_the_learned_potentials": {"cell_angstrom": [10.5, 10.5, 30.0], "elements": "O O Si O O Si O O O O Si Si O Si O O Si Si Si O Si O O O Si Si O O O O Si Si O O O O Si O O O O O Si O Si Si O Si O O O O Si O O O O O O O O Si O Si Si Si O O Si O O O O O Hf O O O O O O Hf Hf Hf Hf O Hf Hf O O O O O O O Hf O Hf O O O O O O Hf O Hf Hf O O Hf O Hf O O O O O Hf Hf Hf O O Hf O O O Hf O O O Hf Hf O O Hf O O O O Hf Hf O O O O O O Pr O Pr O O O O Mo O O Mo Mo Pr O Pr Mo O O O O O O", "tags": "10011100110111100111001010010100011010000001010000110001011001111111010121122121211112211111222221211221122211222122111111112222111221221211222211111111111111111111111111", "positions_angstrom": [[1.681, 4.051, 9.551], [4.109, 6.675, 7.367], [1.584, 4.051, 7.89], [9.415, 8.26, 11.778], [6.768, 3.822, 10.893], [2.063, 2.866, 10.667], [2.352, 7.379, 5.613], [8.678, 5.124, 7.507], [4.878, 2.983, 9.299], [9.023, 3.694, 9.64], [1.629, 8.667, 6.334], [8.051, 2.883, 10.696], [10.324, 0.125, 12.488], [1.951, 8.481, 9.563], [8.077, 6.294, 10.926], [1.655, 8.47, 7.96], [7.398, 9.168, 8.423], [1.838, 6.833, 16.06], [1.435, 6.552, 13.113], [4.608, 4.344, 13.716], [3.836, 0.393, 6.192], [2.869, 3.189, 7.422], [0.341, 5.7, 12.34], [0.127, 3.354, 7.726], [3.804, 4.725, 12.429], [7.943, 5.652, 6.143], [7.91, 9.407, 5.323], [1.758, 6.972, 10.075], [6.96, 10.434, 7.503], [2.809, 1.629, 9.947], [5.672, 6.67, 7.786], [6.789, 10.482, 5.882], [5.194, 10.15, 5.642], [0.843, 9.379, 10.415], [1.47, 6.068, 14.679], [5.534, 3.272, 6.548], [0.248, 9.158, 11.912], [0.074, 8.82, 5.846], [6.182, 8.06, 8.482], [6.534, 6.389, 6.455], [7.602, 4.289, 5.27], [2.514, 9.981, 5.94], [3.943, 3.288, 6.192], [5.285, 0.503, 10.107], [9.007, 8.393, 6.049], [8.032, 7.417, 12.044], [3.984, 0.674, 7.797], [2.973, 6.073, 6.361], [8.116, 2.613, 7.173], [3.692, 1.853, 5.438], [0.746, 2.327, 11.403], [2.932, 3.511, 11.838], [9.042, 3.619, 8.021], [3.614, 4.779, 5.538], [7.008, 1.477, 5.238], [4.672, 5.194, 11.043], [8.846, 6.849, 5.496], [1.263, 8.209, 12.842], [8.821, 2.51, 12.06], [8.65, 8.45, 7.647], [5.913, 5.393, 8.754], [4.264, 1.419, 9.243], [3.989, 0.131, 15.229], [10.248, 1.774, 12.544], [6.824, 0.399, 10.675], [5.549, 4.32, 9.951], [3.417, 9.012, 9.91], [7.654, 1.576, 9.884], [7.038, 2.917, 6.007], [7.561, 9.605, 9.947], [1.665, 5.462, 7.112], [6.913, 0.579, 12.241], [0.425, 5.97, 24.756], [2.173, 1.191, 19.728], [3.405, 5.844, 19.175], [8.065, 7.711, 22.747], [5.345, 0.716, 22.942], [0.35, 7.476, 16.47], [8.11, 2.459, 24.702], [9.643, 9.513, 21.138], [0.42, 2.47, 24.761], [0.568, 7.641, 20.836], [0.373, 4.357, 20.152], [8.361, 2.348, 18.52], [6.436, 5.55, 17.353], [0.418, 9.472, 24.762], [6.817, 4.21, 24.329], [6.14, 0.69, 20.598], [5.541, 6.704, 18.617], [2.882, 9.82, 17.728], [4.427, 5.871, 21.092], [4.831, 4.249, 19.12], [8.065, 4.208, 22.744], [8.109, 9.456, 24.708], [5.344, 4.215, 22.939], [1.567, 7.721, 24.333], [0.095, 0.718, 22.945], [0.477, 0.714, 20.695], [2.815, 7.727, 22.746], [4.942, 4.751, 16.312], [4.73, 0.716, 19.19], [8.065, 0.707, 22.749], [5.344, 7.718, 22.941], [8.656, 2.004, 16.541], [3.671, 2.521, 19.257], [0.092, 7.72, 22.946], [4.229, 2.466, 23.228], [6.816, 7.711, 24.332], [1.201, 0.345, 15.724], [7.19, 2.515, 20.46], [1.565, 0.72, 24.336], [8.114, 5.955, 24.702], [9.48, 2.465, 23.231], [7.361, 0.555, 18.887], [5.668, 2.464, 24.756], [2.861, 9.472, 24.707], [9.861, 0.605, 19.064], [8.088, 8.043, 17.928], [5.665, 7.526, 20.545], [8.604, 9.486, 19.345], [6.123, 4.241, 20.766], [3.716, 2.528, 17.162], [6.948, 6.012, 20.741], [3.27, 9.797, 19.752], [2.816, 4.218, 22.743], [2.866, 5.97, 24.697], [2.863, 2.473, 24.705], [9.482, 5.964, 23.23], [3.687, 7.864, 19.55], [6.256, 7.062, 15.773], [1.63, 9.424, 20.824], [9.478, 9.467, 23.234], [6.814, 0.71, 24.334], [6.964, 9.163, 20.47], [5.672, 5.964, 24.753], [4.233, 5.967, 23.225], [10.31, 2.583, 21.117], [0.094, 4.215, 22.945], [1.705, 6.18, 20.212], [8.428, 5.892, 16.603], [1.57, 4.218, 24.331], [4.228, 9.468, 23.232], [5.667, 9.463, 24.76], [2.815, 0.724, 22.75], [10.091, 5.639, 18.586], [7.944, 6.984, 13.643], [4.792, 8.111, 13.73], [2.672, 8.126, 15.514], [0.435, 2.527, 16.272], [10.185, 3.225, 18.54], [7.577, 1.344, 14.369], [4.667, 2.472, 21.086], [7.08, 9.577, 14.824], [10.151, 2.144, 14.09], [10.247, 8.13, 19.064], [2.671, 9.906, 15.992], [4.661, 9.573, 21.179], [2.509, 6.074, 17.278], [4.211, 3.277, 15.547], [9.51, 6.92, 17.586], [10.23, 5.972, 10.248], [6.656, 8.282, 12.082], [4.508, 7.78, 11.353], [6.453, 8.011, 14.319], [2.96, 6.148, 12.577], [5.544, 2.226, 15.02], [7.326, 4.074, 18.327], [2.242, 3.955, 19.435], [9.899, 5.953, 21.153], [2.552, 3.175, 14.945]]}, "structure_after_r2SCAN": {"cell_angstrom": [10.5, 10.5, 30.0], "elements": "O O Si O O Si O O O O Si Si O Si O O Si Si Si O Si O O O Si Si O O O O Si Si O O O O Si O O O O O Si O Si Si O Si O O O O Si O O O O O O O O Si O Si Si Si O O Si O O O O O Hf O O O O O O Hf Hf Hf Hf O Hf Hf O O O O O O O Hf O Hf O O O O O O Hf O Hf Hf O O Hf O Hf O O O O O Hf Hf Hf O O Hf O O O Hf O O O Hf Hf O O Hf O O O O Hf Hf O O O O O O Pr O Pr O O O O Mo O O Mo Mo Pr O Pr Mo O O O O O O", "tags": "10011100110111100111001010010100011010000001010000110001011001111111010121122121211112211111222221211221122211222122111111112222111221221211222211111111111111111111111111", "positions_angstrom": [[1.658, 4.07, 9.544], [4.109, 6.675, 7.367], [1.584, 4.051, 7.89], [9.39, 8.238, 11.562], [6.692, 3.828, 10.88], [2.03, 2.871, 10.662], [2.352, 7.379, 5.613], [8.678, 5.124, 7.507], [4.843, 2.992, 9.261], [8.988, 3.731, 9.632], [1.629, 8.667, 6.334], [8.001, 2.929, 10.692], [10.233, 0.144, 12.407], [1.917, 8.56, 9.556], [8.159, 6.113, 11.13], [1.655, 8.47, 7.96], [7.398, 9.168, 8.423], [1.766, 7.479, 15.868], [1.443, 6.666, 13.067], [4.786, 4.404, 13.47], [3.836, 0.393, 6.192], [2.869, 3.189, 7.422], [0.396, 5.68, 12.401], [0.127, 3.354, 7.726], [3.784, 4.788, 12.333], [7.943, 5.652, 6.143], [7.91, 9.407, 5.323], [1.754, 7.063, 10.114], [6.96, 10.434, 7.503], [2.799, 1.645, 9.949], [5.672, 6.67, 7.786], [6.789, 10.482, 5.882], [5.194, 10.15, 5.642], [0.775, 9.488, 10.298], [1.495, 6.442, 14.663], [5.534, 3.272, 6.548], [0.171, 9.21, 11.779], [0.074, 8.82, 5.846], [6.182, 8.06, 8.482], [6.534, 6.389, 6.455], [7.602, 4.289, 5.27], [2.514, 9.981, 5.94], [3.943, 3.288, 6.192], [5.3, 0.533, 10.112], [9.007, 8.393, 6.049], [8.053, 7.393, 12.058], [3.984, 0.674, 7.797], [2.973, 6.073, 6.361], [8.116, 2.613, 7.173], [3.692, 1.853, 5.438], [0.696, 2.332, 11.357], [2.877, 3.574, 11.808], [9.042, 3.619, 8.021], [3.614, 4.779, 5.538], [7.008, 1.477, 5.238], [4.569, 5.263, 10.914], [8.846, 6.849, 5.496], [1.226, 8.274, 12.663], [8.788, 2.602, 12.05], [8.65, 8.45, 7.647], [5.913, 5.393, 8.754], [4.255, 1.415, 9.253], [3.523, 0.941, 14.565], [10.19, 1.791, 12.506], [6.844, 0.43, 10.685], [5.494, 4.333, 9.926], [3.365, 9.139, 9.883], [7.652, 1.614, 9.866], [7.038, 2.917, 6.007], [7.572, 9.64, 9.929], [1.665, 5.462, 7.112], [6.971, 0.6, 12.238], [0.418, 6.67, 24.43], [2.221, 1.846, 19.382], [3.427, 6.547, 18.954], [8.058, 8.411, 22.422], [5.338, 1.416, 22.617], [0.235, 8.075, 16.111], [8.102, 3.159, 24.376], [9.704, 10.221, 20.825], [0.412, 3.17, 24.435], [0.572, 8.34, 20.554], [0.408, 5.095, 19.83], [8.469, 3.012, 18.372], [6.289, 5.972, 17.215], [0.411, 10.173, 24.437], [6.81, 4.91, 24.003], [6.176, 1.382, 20.343], [5.654, 7.378, 18.317], [3.499, 10.398, 17.244], [4.491, 6.522, 20.768], [4.891, 4.931, 18.684], [8.058, 4.908, 22.418], [8.102, 10.156, 24.382], [5.337, 4.916, 22.613], [1.56, 8.421, 24.008], [0.088, 1.418, 22.619], [0.539, 1.388, 20.401], [2.808, 8.427, 22.421], [4.81, 5.114, 16.041], [4.8, 1.463, 18.907], [8.058, 1.408, 22.423], [5.337, 8.419, 22.615], [8.629, 2.657, 16.378], [3.681, 3.214, 18.993], [0.085, 8.42, 22.621], [4.222, 3.166, 22.902], [6.808, 8.411, 24.006], [1.13, 0.805, 16.092], [7.278, 3.131, 20.307], [1.558, 1.42, 24.011], [8.107, 6.655, 24.376], [9.473, 3.165, 22.905], [7.382, 1.277, 18.616], [5.661, 3.164, 24.43], [2.854, 10.172, 24.381], [9.902, 1.296, 18.773], [8.216, 9.006, 17.412], [5.725, 8.21, 20.27], [8.61, 10.2, 19.019], [6.249, 4.9, 20.45], [3.426, 2.992, 16.925], [6.994, 6.713, 20.482], [3.374, 10.479, 19.339], [2.809, 4.919, 22.417], [2.859, 6.671, 24.372], [2.856, 3.174, 24.379], [9.475, 6.665, 22.904], [3.793, 8.542, 19.27], [6.018, 7.368, 15.475], [1.67, 10.066, 20.312], [9.471, 10.168, 22.908], [6.807, 1.411, 24.008], [6.994, 9.848, 20.163], [5.665, 6.664, 24.427], [4.226, 6.667, 22.899], [10.305, 3.268, 20.749], [0.087, 4.915, 22.619], [1.738, 6.895, 19.967], [8.208, 6.543, 16.58], [1.563, 4.918, 24.006], [4.221, 10.168, 22.906], [5.66, 10.164, 24.434], [2.808, 1.425, 22.424], [10.23, 6.322, 18.206], [8.029, 7.368, 13.69], [4.761, 8.715, 13.506], [2.488, 8.772, 15.175], [0.522, 3.067, 16.101], [10.3, 3.898, 18.204], [7.579, 1.643, 14.482], [4.718, 3.226, 20.771], [7.027, 9.889, 14.797], [10.156, 2.173, 14.041], [10.121, 8.707, 18.823], [2.669, 10.528, 15.72], [4.658, 10.298, 20.855], [2.525, 6.884, 17.11], [4.154, 3.619, 15.348], [9.438, 7.613, 17.311], [10.265, 5.904, 10.335], [6.601, 8.132, 11.953], [4.362, 7.865, 11.381], [6.41, 8.388, 14.136], [2.98, 6.223, 12.576], [5.577, 2.538, 15.128], [7.385, 4.744, 18.373], [2.304, 4.672, 19.214], [9.903, 6.639, 20.825], [2.502, 3.708, 14.657]]}, "notes_on_the_results": {"known_limit": "Where our DFT code holds a lanthanide's 4f shell in the core, it uses pslibrary's PAW files with an added f projector. That projector was set by agreement with VASP, so a repeat in VASP isn't wholly independent. "}, "run_times": ["melt and quench of 2 cells with the learned potential PET-MAD, 64 runs (170 atoms): 4,188 to 8,327 s each on 4 vCPUs (AMD EPYC).", "r²SCAN relaxation in our DFT code, 128 runs (170 atoms): 178 to 1,289 s each on 16 vCPUs (AMD EPYC, Intel Xeon).", "HSE06 single point in our DFT code, 4 runs (170 atoms): 519 to 1,327 s each on 16 vCPUs (AMD EPYC, Intel Xeon)."]}